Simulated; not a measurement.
{"formula": "C11H18F3NO3", "space_group": "P2_1/m", "property": "band gap", "method": {"name": "HSE06, without phonons or spin–orbit coupling, but for the values that name the coupling", "program": "dft", "known_error": "In our tests on crystals of molecules or rare-gas atoms, HSE06's gap was 2 to 4.6 eV narrower than our G₀W₀'s and 3.8 narrower than one measured band gap, though 0.3 above one edge of absorption."}, "notes": ["Coordinates of k are in the reciprocal axes of the conventional cell."], "structure": {"cell": {"a": 6.513, "b": 8.979, "c": 10.931, "beta": 100.55}, "sites": [["C", "2e", 0.0917, 0.25, 0.0671], ["C", "2e", 0.582, 0.25, 0.5798], ["C", "2e", 0.9187, 0.25, 0.948], ["C", "4f", 0.1856, 0.0733, 0.6204], ["C", "4f", 0.3829, 0.1038, 0.7159], ["C", "4f", 0.4081, 0.5154, 0.8165], ["C", "4f", 0.4226, 0.6099, 0.3452], ["H", "2e", 0.2332, 0.25, 0.8203], ["H", "2e", 0.4977, 0.25, 0.8571], ["H", "4f", 0.0462, 0.0929, 0.6603], ["H", "4f", 0.1756, 0.1392, 0.5358], ["H", "4f", 0.1891, 0.5437, 0.5939], ["H", "4f", 0.2691, 0.5224, 0.8587], ["H", "4f", 0.2837, 0.612, 0.2715], ["H", "4f", 0.43, 0.623, 0.7747], ["H", "4f", 0.4191, 0.5108, 0.4022], ["H", "4f", 0.4567, 0.5073, 0.1111], ["O", "2e", 0.5882, 0.25, 0.469], ["O", "2e", 0.7374, 0.25, 0.9686], ["O", "2e", 0.9817, 0.25, 0.8466], ["N", "2e", 0.3707, 0.25, 0.7834], ["F", "2e", 0.2849, 0.25, 0.04], ["F", "4f", 0.0774, 0.1291, 0.1382]], "relaxed_in": "r²SCAN+rVV10", "starting_structure": "a measured one from the Crystallography Open Database"}, "values": {"band_gap_eV": 5.54, "gap_type": "direct", "valence_top_at": "zone-boundary point k = (0, 0, 0.5)", "conduction_bottom_at": "zone-boundary point k = (0, 0, 0.5)", "least_direct_gap_eV": 5.54, "band_gap_with_spin_orbit_eV": 5.54}, "ground_state": {"method": "r²SCAN+rVV10", "program": "dft", "energy_above_hull_meV_per_atom": 179, "band_gap_eV": 4.15, "magnetic_order": "none"}, "notes_on_the_results": {"notes": ["The valence bands are as high at Γ, to within 0.01 eV.", "Spin–orbit coupling doesn't change the gap in r²SCAN on this structure, and so is taken not to change HSE06's.", "The remaining notes are on the crystal's structure and ground state.", "Its volume ends 6% smaller than in the measured structure from which it began. The calculation leaves out thermal and zero-point expansion."]}, "run_times": {"this_property": ["HSE06 single point with band energies (72 atoms, 12 k-points, bands at 6 k-points): 77 s on 16 vCPUs (Intel Xeon).", "r²SCAN single point, 2 runs (72 atoms): 10 s (72 k-points) and 15 s (16 k-points) on 16 vCPUs.", "r²SCAN single point with band energies, 2 runs (72 atoms, 16 k-points): 22 s (bands at 21 k-points) and 35 s (bands at 69 k-points) on 16 vCPUs (Intel Xeon).", "r²SCAN+SOC single point with band energies (72 atoms, 16 k-points, with a search for the band edges over many further k-points): 49 s on 16 vCPUs (Intel Xeon).", "Together these used 55 vCPU-minutes.", "Of these, the runs added for a study of the band edges with spin–orbit coupling (methods run: r²SCAN, r²SCAN+SOC) used 35 vCPU-minutes.", "A calculation may also rest on runs that weren't added for it."]}}